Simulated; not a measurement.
{"formula": "Hf2Ni2GaSb", "space_group": "I-42d", "property": "Mössbauer parameters", "of": {"nucleus": "121Sb"}, "method": {"name": "r²SCAN", "program": "dft", "known_error": "In our tests its isomer shifts missed 16 measured ones by 0.5 mm/s on average, and its quadrupole couplings missed 83 measured ones of various elements, three of them Sb's, by 10% in the median."}, "notes": ["The parameters are for atoms at rest. Velocities are for the γ ray of 37.13 keV. The coupling is eQVzz, for the ground level's tabulated quadrupole moment Q of −543 mb (Stone, IAEA, INDC(NDS)-0833, 2021).", "The isomer shift is against InSb, from the density at the nucleus by a straight line that is fitted to the measured shifts of 16 sites. In our tests that line put InSb itself at +0.47 mm/s, and not at zero. How well it ranks similar crystals hasn't been tested.", "Spin–orbit coupling is left out, which can move the gradients at and beside Hf and Sb. In our tests it moved some heavy elements' by next to nothing, and Bi's in Bi₂Se₃ by over half.", "The remaining notes are on the crystal's structure and ground state.", "In an intermetallic compound, boride, carbide or silicide of a transition metal, the gap in r²SCAN can be too wide as well as too narrow."], "values": {"sites": {"Sb": {"isomer_shift_mm_per_s": 2.93, "quadrupole_coupling_mm_per_s": -1.4, "Vzz_1e21_V_per_m2": 3.2, "asymmetry": 0, "Vzz_axis": "along c"}}}, "structure": {"cell": {"a": 5.967, "c": 11.905}, "sites": [["Hf", "8c", 0, 0, 0.2423], ["Ni", "8d", 0.2506, 0.25, 0.125], ["Ga", "4a", 0, 0, 0], ["Sb", "4b", 0, 0, 0.5]], "relaxed_in": "r²SCAN", "starting_structure": "a calculated one from the Open Quantum Materials Database"}, "ground_state": {"method": "r²SCAN", "program": "dft", "energy_above_hull_meV_per_atom": 0, "magnetic_order": "none"}, "notes_on_the_results": {"notes": ["By Löwdin's projections, Sb's valence shell holds 1.46 s and 3.76 p electrons, of which the p orbital along the axis of Vzz holds 1.25 electrons, and the two across it 1.25 each on average. These counts move charge from anions to cations, so they compare only between sites with like neighbours, and to about 0.03 electron. In our tests an imbalance of under 0.2 electron followed the gradient poorly. In a few test crystals an s electron was worth about −19 mm/s of shift, and a p electron +1."]}, "run_times": {"this_property": ["r²SCAN single point with electric field gradients (12 atoms, 200 k-points): 30 s on 4 vCPUs (AMD EPYC).", "r²SCAN single point (12 atoms, 200 k-points): 41 s on 4 vCPUs (AMD EPYC).", "Together these used 4.7 vCPU-minutes."]}}